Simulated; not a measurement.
{"formula": "Sc2TiIr5B2", "space_group": "P4/mbm", "property": "plasma frequency and Fermi velocity", "method": {"name": "r²SCAN", "program": "The DFT code and BoltzTraP2 26.3.1", "known_error": "In our tests on 28 metals, its plasma frequencies missed the measured ones by 13% in the median and were mostly too high, most of all in the magnets Fe and FeSn, at 1.7 and 2.6 times the measured."}, "notes": ["BoltzTraP2 interpolated the bands from 210 irreducible k-points. The sums over the Fermi surface are at 300 K, without spin–orbit coupling. The plasma frequency is Drude's, unscreened. All electrons are taken to have one mean free path λ, which isn't calculated. Correlations that make electrons heavier are left out."], "caution": "Some of these results are doubtful; see the notes after them.", "structure": {"cell": {"a": 9.325, "c": 3.13}, "sites": [["Sc", "4g", 0.1757, 0.6757, 0], ["Ti", "2a", 0, 0, 0], ["Ir", "2c", 0, 0.5, 0.5], ["Ir", "8j", 0.071, 0.2172, 0.5], ["B", "4g", 0.3786, 0.8786, 0]], "relaxed_in": "r²SCAN", "starting_structure": "a calculated one from the Materials Project"}, "values": {"plasma_frequency_eV": 3.46, "rms_fermi_velocity_1e5_m_per_s": 5.16, "resistivity_times_mean_free_path_1e-16_ohm_m2": 22.7, "lowest_plasma_frequency_eV": 0.77, "highest_plasma_frequency_eV": 5.89, "resistivity_times_mean_free_path_along_best_axis_1e-16_ohm_m2": 8.0, "resistivity_times_mean_free_path_along_worst_axis_1e-16_ohm_m2": 289}, "ground_state": {"method": "r²SCAN", "program": "dft", "energy_above_hull_meV_per_atom": 0, "magnetic_order": "none"}, "notes_on_the_results": {"notes": ["The plasma frequency is 0.77 eV in the ab plane and 5.89 along c, with a root mean square of 3.46. On their own k-mesh, these sums have 0.23 states per eV and atom at the Fermi level.", "The resistivity times λ is 289 × 10⁻¹⁶ Ω m² in the ab plane and 8.00 along c, with a harmonic mean of 22.7.", "Its free electrons move almost only along one direction. Such a metal often opens a gap by a Peierls distortion, which needs a larger cell or less symmetry than the relaxation allows."]}, "run_times": {"this_property": ["r²SCAN single point with band energies, 5 runs (20 atoms, 162 k-points): from 12 s (bands at 96 k-points) to 54 s (bands at 320 k-points) on 16 vCPUs, summing to 2.7 min.", "BoltzTraP2, band interpolation and Boltzmann transport, 3 runs (20 atoms, 12 bands): from 3 s (45 irreducible k-points) to 3 s (210 irreducible k-points) on 4 vCPUs (Intel Xeon), summing to 9 s.", "Together these used 44 vCPU-minutes."]}}